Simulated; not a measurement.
{"formula": "La4IrTe2Se", "space_group": "P2/m", "property": "Bader charges", "method": {"name": "r²SCAN+rVV10, with Bader's analysis of the density", "program": "our DFT code", "known_error": "In our tests on over 100 crystals, our DFT code's and VASP's mean charges of an element differed by 0.01 e in the median, and by about 0.3 e at most, in perchlorates, where our DFT code's match a calculation with all the electrons."}, "notes": ["Sites are numbered by element in the order of the structure's list, and are given only where an element's atoms differ by 0.05 e or more.", "A Bader charge is not an oxidation state: in a salt it's usually smaller, and in an alloy it also counts how the atoms share the space.", "Our own script averages the atoms' charges, and gives any maximum of the density on a bond between two like atoms of a non-metal or metalloid to those atoms.", "Electrons between the atoms, as in an electride, count as an atom's unless the density has a maximum there.", "The values leave out spin–orbit coupling."], "values": {"mean_charges_e": {"La": 1.54, "Ir": -2.11, "Te": -1.31, "Se": -1.43}, "charges_of_unlike_sites_e": {"La1": 1.6, "La2": 1.48}, "mean_basin_volumes_Å3": {"La": 23.5, "Ir": 35.8, "Te": 42.3, "Se": 33.3}}, "structure": {"cell": {"a": 7.733, "b": 4.303, "c": 7.883, "beta": 109.33}, "sites": [["La", "2m", 0.2522, 0, 0.7715], ["La", "2n", 0.2149, 0.5, 0.2063], ["Ir", "1a", 0, 0, 0], ["Te", "1f", 0, 0.5, 0.5], ["Te", "1g", 0.5, 0, 0.5], ["Se", "1e", 0.5, 0.5, 0]], "relaxed_in": "r²SCAN+rVV10", "starting_structure": "a calculated one from the Alexandria database"}, "ground_state": {"method": "r²SCAN+rVV10", "program": "our DFT code", "energy_above_hull_meV_per_atom": 11, "magnetic_order": "none"}, "run_times": {"this_property": ["Our DFT code, r²SCAN+rVV10 single point with Bader charges (8 atoms, 384 k-points): 23 s on 16 vCPUs (AMD EPYC)."]}}